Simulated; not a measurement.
{"molecule": "InMe2(hfac)", "what": "The cross section and rate for the ionisation of (hexafluoroacetylacetonato)dimethylindium by electrons, with its polarisability, in the gas", "formula": "C7H7F6InO2", "ligands": {"Me": "methyl", "hfac": "hexafluoroacetylacetonato"}, "about": "Each species is calculated as one molecule in vacuum, in its lowest form found. Molecules are chosen to fill series, and some have never been made.", "series": ["The ions of MMe2(hfac), in the gas", "The ions of InMe2X, in the gas", "The ions of InMeₙ(hfac), in the gas"], "method": {"structure": "The lowest form found of the neutral, a singlet, from starts that the learned potential OrbMol-v2 proposed. It was relaxed in ωB97X-D3(BJ), in PySCF.", "cross_section": "The binary-encounter-Bethe (BEB) model of Kim and Rudd (Phys. Rev. A 50, 3954), a formula with no fitted constant, on the binding and kinetic energies of Hartree–Fock orbitals from PySCF 2.15.1. Those are in def2-TZVP. The level with the largest share (93%) of the orbital that ωB97X-D3(BJ)'s ion lacks is moved to ωB97M-V's vertical ionisation energy, as is any that lies above that, and the others keep Hartree–Fock's energies, which are often too deep. The rates depend strongly on those levels, so they're rougher than the peak. It's the total over all the ions that a collision gives, but leaves out excitation followed by autoionisation. Orbitals of like energies are listed together. Atoms beyond Ne have that basis uncontracted, and SBKJC core potentials, after Huo and Kim (Chem. Phys. Lett. 319, 576). Ionisation from those cores is left out.", "on_G₀W₀'s_levels": "The same sum, on ωB97X-D3(BJ)'s orbitals in that basis, with their binding energies from PySCF's G₀W₀ (density-fitted, by analytic continuation), and with no level moved. Each estimates a band of the photoelectron spectrum, without spin–orbit coupling, though beyond about 20 eV a real band often breaks up into satellites. Levels that DFT puts deeper than 40 eV only keep DFT's energies, and are marked so. A level's make-up is Löwdin's, in the free atoms' orbitals.", "dipole_and_polarisability": "ωB97M-V without its VV10 term, in PySCF, with all electrons in x2c-TZVPPall and diffuse functions. The polarisability is the electronic part alone, from the dipole in small static fields."}, "checks_against_measurements": ["On 13 measured peak cross sections of main-group molecules (etchants, CO2 and halides of Si, Ga, Ge and Sn), BEB on Hartree–Fock's levels is off by a mean of 1.54 Å² (20.6%), and it misses the limits that were set beforehand (20% in values, 50% in their differences, and 85% of those with the right sign). Its mean signed error is -9.8%, and its largest is 3.71 Å². Its differences between related molecules are 38% off, and 10 of the 11 that are clearly not zero have the right sign. On those 13, BEB on G₀W₀'s levels is off by 22.7%, and misses the limits too. On 7 more (alcohols, oxides of nitrogen and C2H2), which are too few to judge, the two are off by 12.5% and 20.6%, or 16.1% and 19.5% with a rough value for SiMe4.", "The rates, and the cross sections away from the peak, aren't checked.", "On 240 measured photoelectron bands up to 20 eV, of 50 small closed-shell molecules with no metal (matched in order), G₀W₀ is off by a mean of 0.24 eV (1.6%) and at most 1.0 eV, which passes the limit of 3% that was set beforehand. On 58 measured first bands of closed shells, many with heavy atoms, G₀W₀ is off by a mean of 0.15 eV (1.3%) and at most 0.5 eV, which passes the limit of 3% that was set beforehand. Radicals' aren't checked.", "On 16 measured polarisabilities (of hydrides, halides, three metallocenes and OsO4), ωB97M-V is off by a mean of 0.31 Å³ (3.6%), which passes the limit of 6% that was set beforehand, as do its trends. It had no case like this one, so this counts as unchecked."], "vertical_ionisation_energy_eV": {"ωB97M-V": 9.46, "PBE0-D3(BJ)": 9.15, "r²SCAN-D4": 8.95, "B2GP-PLYP-D3(BJ)": 9.57}, "Hartree–Fock_orbitals_[binding_eV,kinetic_eV,electrons]": [[10.2, 39.3, 2, "moved to the ionisation energy"], [10.9, 32.0, 2], [12.2, 37.4, 2], [12.9, 67.8, 2], [14.6, 54.3, 2], [15.0, 26.6, 8], [15.8, 54.7, 2], [16.7, 57.9, 2], [16.8, 49.0, 2], [17.2, 70.8, 2], [18.1, 94.6, 4], [18.5, 86.8, 8], [18.9, 69.4, 4], [19.8, 82.2, 8], [21.1, 59.9, 2], [21.4, 66.1, 2], [22.8, 75.0, 8], [23.8, 60.5, 2], [24.9, 37.6, 2], [24.9, 43.9, 2], [24.9, 68.3, 2], [27.2, 69.9, 2], [27.9, 120.0, 6], [28.1, 103.3, 4], [28.7, 83.9, 2], [30.2, 50.2, 2], [39.0, 70.8, 4], [44.9, 105.1, 8], [47.5, 91.1, 4], [97.4, 89.6, 6], [144.6, 59.7, 2], [307.4, 436.0, 10], [313.7, 436.5, 4], [560.4, 794.4, 4], [717.1, 1013.4, 12]], "BEB_cross_section_Å²": {"10 eV": 0.0694, "12 eV": 0.459, "15 eV": 1.48, "20 eV": 4.76, "30 eV": 11.9, "50 eV": 19.9, "70 eV": 22.9, "100 eV": 24.0, "200 eV": 21.2, "500 eV": 13.6, "1000 eV": 8.6}, "its_peak": {"eV": 100, "Å²": 24.0}, "BEB_rate_coefficient_for_Maxwellian_electrons_m³_per_s": {"kT = 2 eV": {"value": 2.8e-16, "with_the_methods'_highest_and_lowest_ionisation_energies": [2.7e-16, 3.4e-16]}, "kT = 3 eV": {"value": 2.5e-15, "with_the_methods'_highest_and_lowest_ionisation_energies": [2.4e-15, 2.7e-15]}, "kT = 5 eV": {"value": 1.9e-14, "with_the_methods'_highest_and_lowest_ionisation_energies": [1.8e-14, 2e-14]}, "kT = 10 eV": {"value": 1.2e-13, "with_the_methods'_highest_and_lowest_ionisation_energies": [1.2e-13, 1.2e-13]}}, "on_G₀W₀'s_levels": {"G₀W₀_levels_[binding_eV,kinetic_eV,electrons,make-up]": [[9.6, 43.8, 2, "63% C 2p, 29% O 2p"], [10.4, 33.9, 2, "73% C 2p"], [11.0, 70.4, 2, "64% O 2p, 20% C 2p"], [11.3, 49.6, 2, "38% C 2p, 34% O 2p"], [12.9, 51.2, 2, "37% O 2p, 31% C 2p"], [14.1, 62.4, 2, "55% O 2p, 22% C 2p"], [14.2, 27.3, 8, "58% C 2p, 37% H 1s"], [14.9, 74.1, 4, "54% F 2p, 21% C 2p"], [15.2, 77.7, 2, "65% F 2p"], [15.5, 96.2, 4, "99% F 2p"], [16.0, 67.8, 2, "53% F 2p, 25% C 2p"], [16.0, 87.5, 6, "88% F 2p"], [16.8, 69.7, 4, "64% F 2p"], [17.0, 73.6, 2, "75% F 2p"], [17.0, 83.5, 4, "92% F 2p"], [17.1, 65.6, 2, "44% O 2p, 23% C 2p"], [18.4, 56.3, 2, "38% O 2p"], [18.6, 62.7, 2, "38% C 2p, 36% F 2p"], [20.5, 76.2, 8, "72% F 2p"], [21.0, 60.4, 2, "41% F 2p, 38% C 2p"], [22.0, 40.8, 2, "47% C 2s, 37% H 1s"], [22.0, 48.7, 2, "39% C 2s, 32% H 1s"], [22.1, 71.1, 2, "46% F 2p, 26% C 2p"], [23.8, 72.1, 2, "35% F 2p, 22% C 2s"], [24.4, 117.3, 6, "96% In 4d"], [24.6, 101.3, 4, "70% In 4d"], [25.0, 81.2, 2, "35% In 4d"], [25.7, 51.2, 2, "47% C 2s, 30% C 2p"], [32.8, 71.6, 4, "56% O 2s"], [38.3, 105.4, 8, "82% F 2s"], [41.0, 89.4, 4, "68% F 2s, 20% C 2s"], [85.2, 89.8, 6, "100% In 4p", "DFT's"], [128.3, 60.5, 2, "99% In 4s", "DFT's"], [281.2, 435.5, 10, "99% C 1s", "DFT's"], [286.9, 435.9, 4, "100% C 1s", "DFT's"], [523.9, 793.8, 4, "100% O 1s", "DFT's"], [675.1, 1012.8, 12, "100% F 1s", "DFT's"]], "BEB_cross_section_Å²": {"10 eV": 0.0469, "12 eV": 0.591, "15 eV": 2.05, "20 eV": 6.66, "30 eV": 15.3, "50 eV": 24.3, "70 eV": 27.4, "100 eV": 28.3, "200 eV": 24.7, "500 eV": 15.7, "1000 eV": 9.87}, "its_peak": {"eV": 96, "Å²": 28.4}, "BEB_rate_coefficient_for_Maxwellian_electrons_m³_per_s": {"kT = 2 eV": 3.6e-16, "kT = 3 eV": 3.3e-15, "kT = 5 eV": 2.5e-14, "kT = 10 eV": 1.5e-13}, "agreement": "Its first level, at 9.60 eV, is 1% above ωB97M-V's vertical ionisation energy. Its peak is 18% above that on Hartree–Fock's levels, and its rate at kT = 3 eV is 34% above theirs."}, "in_ωB97M-V": {"dipole_moment_D": 2.25, "mean_polarisability_Å³": 19.9}, "atoms_in_ωB97X-D3(BJ)_Å": "In 0.000 0.000 0.000; C -2.077 0.199 0.355; H -2.269 0.881 1.197; H -2.597 0.588 -0.533; H -2.492 -0.789 0.602; C 1.794 0.989 -0.535; H 1.690 1.532 -1.485; H 2.090 1.706 0.245; H 2.593 0.240 -0.642; F 1.807 -4.344 2.954; C 1.483 -3.042 2.986; F 2.570 -2.356 3.372; F 0.531 -2.877 3.917; C 0.985 -2.508 1.620; O 0.672 -1.294 1.657; C 0.943 -3.395 0.534; C 0.512 -3.012 -0.745; C 0.494 -4.084 -1.865; F -0.753 -4.230 -2.337; F 0.920 -5.286 -1.445; F 1.284 -3.699 -2.879; O 0.121 -1.888 -1.140; H 1.252 -4.425 0.692", "run_times": ["ωB97X-D3(BJ) relaxations of a neutral species, with its vibrations, and its single points in four functionals and with spin–orbit coupling, and its ions at that structure, its Hartree–Fock orbitals and its dipole in small fields, in PySCF (23 atoms): 2,885 s on 16 vCPUs (AMD EPYC).", "ωB97X-D3(BJ) single points of a neutral and its cation, with the neutral's Hartree–Fock orbitals and G0W0 levels, in PySCF (23 atoms): 559 s on 32 vCPUs (AMD EPYC)."]}